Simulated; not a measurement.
{"formula": "MoAl12", "space_group": "Im-3", "property": "phonon spectrum", "method": {"name": "harmonic phonons by finite displacements in r²SCAN", "program": "The DFT code for the forces and phonopy 4.13 for the interpolation, with our own scripts for the force constants and sums", "known_error": "In our tests on crystals that r²SCAN makes metals without moments, the entropy at 298 K was typically 2% from the measured one and at worst 13% too low (13 crystals), the highest optical frequency at Γ, without any longitudinal shift, typically 4% and at worst 14% (14), and the zone's boundary wasn't tested."}, "notes": ["The force constants are from frozen waves at 3 distinct wavevectors, on a superlattice that is at least 13 Å across.", "The electrons are smeared by 0.15 eV, which weakens any anomaly that comes from the Fermi surface.", "The sums over the modes are given whether or not the crystal survives to each temperature, and leave out anharmonicity, thermal expansion and the electrons' part.", "The k-points can move a metal's low modes far: in our tests a denser mesh raised one by half in one metal, and made a large imaginary one real in another.", "An instability that the Fermi surface causes between the calculated wavevectors could be missed, as could a weak one to a uniform strain.", "The Debye temperature is that of a Debye spectrum with the same mean frequency, and can lie far from the usual one, which rests on the sound waves.", "The dispersion's lines are in the reciprocal axes of the conventional cell, and run from Γ up to the wave that doubles the primitive cell. A point with * is interpolated, which is least sure for the lowest branches, and can make a real mode imaginary."], "values": {"has_imaginary_modes": false, "highest_frequency_cm-1": 380, "optical_frequencies_at_gamma_cm-1": [151, 151, 151, 177, 189, 189, 189, 201, 201, 201, 213, 213, 214, 214, 214, 228, 241, 241, 241, 245, 245, 252, 252, 252, 308, 308, 308, 314, 314, 314, 327, 327, 328, 328, 328, 380], "frequencies_at_zone_boundary_cm-1": {"N": [104, 108, 126, 137, 156, 161, 173, 176, 183, 188, 192, 194, 204, 210, 213, 215, 221, 229, 231, 233, 239, 241, 243, 253, 257, 265, 288, 290, 293, 297, 302, 302, 322, 327, 329, 334, 337, 345, 351], "H": [137, 137, 137, 154, 154, 154, 171, 171, 171, 174, 174, 174, 194, 194, 227, 227, 227, 239, 239, 248, 248, 248, 257, 284, 284, 284, 284, 284, 284, 290, 290, 290, 308, 308, 312, 338, 338, 338, 341]}, "dispersion_cm-1": {"(ζ, 0, 0)": {"ζ = 0": [0, 0, 0, 151, 151, 151, 177, 189, 189, 189, 201, 201, 201, 213, 213, 214, 214, 214, 228, 241, 241, 241, 245, 245, 252, 252, 252, 308, 308, 308, 314, 314, 314, 327, 327, 328, 328, 328, 380], "ζ = 1/2*": [91, 91, 134, 141, 150, 161, 164, 176, 185, 188, 190, 196, 199, 214, 214, 217, 221, 222, 223, 225, 234, 252, 256, 263, 263, 272, 278, 283, 290, 305, 308, 311, 314, 323, 325, 331, 335, 337, 359], "ζ = 1": [137, 137, 137, 154, 154, 154, 171, 171, 171, 174, 174, 174, 194, 194, 227, 227, 227, 239, 239, 248, 248, 248, 257, 284, 284, 284, 284, 284, 284, 290, 290, 290, 308, 308, 312, 338, 338, 338, 341]}, "(ζ, ζ, 0)": {"ζ = 0": [0, 0, 0, 151, 151, 151, 177, 189, 189, 189, 201, 201, 201, 213, 213, 214, 214, 214, 228, 241, 241, 241, 245, 245, 252, 252, 252, 308, 308, 308, 314, 314, 314, 327, 327, 328, 328, 328, 380], "ζ = 1/4*": [61, 67, 106, 143, 154, 157, 168, 181, 183, 188, 193, 202, 206, 207, 210, 211, 218, 228, 228, 232, 240, 241, 245, 251, 260, 265, 271, 290, 298, 300, 312, 315, 317, 322, 325, 330, 335, 339, 369], "ζ = 1/2": [104, 108, 126, 137, 156, 161, 173, 176, 183, 188, 192, 194, 204, 210, 213, 215, 221, 229, 231, 233, 239, 241, 243, 253, 257, 265, 288, 290, 293, 297, 302, 302, 322, 327, 329, 334, 337, 345, 351]}, "(ζ, ζ, ζ)": {"ζ = 0": [0, 0, 0, 151, 151, 151, 177, 189, 189, 189, 201, 201, 201, 213, 213, 214, 214, 214, 228, 241, 241, 241, 245, 245, 252, 252, 252, 308, 308, 308, 314, 314, 314, 327, 327, 328, 328, 328, 380], "ζ = 1/2*": [136, 136, 136, 138, 138, 138, 157, 157, 183, 183, 183, 212, 217, 217, 217, 229, 229, 229, 235, 235, 247, 247, 247, 256, 256, 256, 266, 277, 277, 277, 319, 319, 319, 326, 326, 342, 346, 346, 346], "ζ = 1": [137, 137, 137, 154, 154, 154, 171, 171, 171, 174, 174, 174, 194, 194, 227, 227, 227, 239, 239, 248, 248, 248, 257, 284, 284, 284, 284, 284, 284, 290, 290, 290, 308, 308, 312, 338, 338, 338, 341]}}, "density_of_states": {"bin_width_cm-1": 20, "percent_of_modes": [0, 0, 0, 1, 1, 2, 4, 7, 6, 9, 11, 12, 9, 7, 7, 7, 11, 4, 1]}, "mean_frequency_cm-1": 237, "mean_frequency_by_element_cm-1": {"Mo": 208, "Al": 240}, "debye_temperature_of_the_mean_frequency_K": 455, "widest_gap_cm-1": 0, "zero_point_energy_meV_per_atom": 44.1, "vibrational_free_energy_meV_per_atom": {"50 K": 44, "100 K": 43, "200 K": 32, "298 K": 11, "600 K": -93, "1000 K": -290}, "vibrational_entropy_J_per_K_mol_atoms": {"50 K": 0.8, "100 K": 5.1, "200 K": 15.9, "298 K": 24.2, "600 K": 40.6, "1000 K": 53.1}, "isochoric_heat_capacity_J_per_K_mol_atoms": {"50 K": 2.6, "100 K": 10.8, "200 K": 19.5, "298 K": 22.2, "600 K": 24.2, "1000 K": 24.7}, "isochoric_specific_heat_at_298_K_J_per_g_K": 0.689, "mean_on_site_force_constant_N_per_m": {"Mo": 268, "Al": 99}, "rms_displacement_along_one_axis_at_298_K_Å": {"Mo": 0.057, "Al": 0.086}, "rms_displacement_along_one_axis_at_0_K_Å": {"Mo": 0.031, "Al": 0.054}}, "structure": {"cell": {"a": 7.536}, "sites": [["Mo", "2a", 0, 0, 0], ["Al", "24g", 0, 0.1867, 0.3073]], "relaxed_in": "r²SCAN", "starting_structure": "a calculated one from the Materials Project"}, "ground_state": {"method": "r²SCAN", "program": "dft", "energy_above_hull_meV_per_atom": 15, "magnetic_order": "none"}, "notes_on_the_results": {"notes": ["The zone's boundary is listed only where a wave doubles the cell. The softest mode there has 68% of its kinetic energy on Al and 32% on Mo, and moves the atoms mostly across the wavevector.", "The spectrum has no gap wider than 6 cm⁻¹."]}, "run_times": {"this_property": ["r²SCAN single point (13 atoms, 6×6×6 k-mesh): 4 s on 4 vCPUs (AMD EPYC).", "r²SCAN single point, 18 runs: from 6 s (13 atoms, 6×6×6 k-mesh) to 50 s (26 atoms, 108 k-points) on 16 vCPUs, summing to 5.4 min.", "phonopy, phonon spectrum and thermal properties from given force constants (13 atoms): 1 s on 4 vCPUs (AMD EPYC).", "phonopy, phonon density of states from given force constants (13 atoms): 2 s on 4 vCPUs (AMD EPYC).", "phonopy, phonon dispersion from given force constants (13 atoms): 1 s on 4 vCPUs (AMD EPYC).", "Together these used 87 vCPU-minutes."]}}